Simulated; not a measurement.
{"formula": "SmCo3B2", "space_group": "P6/mmm", "property": "electric field gradients and quadrupole couplings", "method": {"name": "r²SCAN", "program": "our DFT code", "known_error": "In our tests on 74 crystals, none a known magnet or with a U, 83 quadrupole couplings lay typically 10% from the measured ones, but small ones can be far off, and in four salts with nearly degenerate d orbitals Fe's Mössbauer splittings were mostly 1.6 to 3 times too large."}, "notes": ["The gradients are for atoms at rest. Vzz is the tensor's principal value of largest size. A coupling is the size of eQVzz/h, for the isotope's tabulated quadrupole moment Q (Stone, IAEA, INDC(NDS)-0833, 2021).", "In our tests on five metals of lanthanides with 4f in the core, each relaxed in both codes, our DFT code's and VASP's gradients at atoms other than the lanthanide and Pt differed by up to a quarter, and small ones and their asymmetries by more.", "Any hyperfine field from the 4f moments of Sm is left out.", "The remaining notes are on the crystal's structure and ground state.", "Sm is calculated as trivalent, with its 4f electrons held in the core, so their moment and levels are left out. Its PAW file is pslibrary's, regenerated with an added f projector that was set by agreement with VASP.", "r²SCAN puts the magnetic metals Cr, Fe and Co too low in energy beside many of their compounds, so one that has been made can seem unstable, most of all where that element is among its competing phases.", "r²SCAN can give a metal moments that are too large, or that the real one lacks, and can choose the wrong order."], "caution": "Some of these results are doubtful; see the notes after them.", "values": {"sites": {"Sm": {"Vzz_1e21_V_per_m2": null}, "Co": {"Vzz_1e21_V_per_m2": -3.32, "asymmetry": 0.95, "isotope": "59Co", "quadrupole_coupling_size_MHz": 33.7, "highest_NQR_line_MHz": 6.51}, "B": {"Vzz_1e21_V_per_m2": -0.15, "asymmetry": 0.2, "Vzz_axis": "along c", "isotope": "11B", "quadrupole_coupling_size_MHz": 0.146, "highest_NQR_line_MHz": 0.073}}}, "structure": {"cell": {"a": 5.088, "c": 2.943}, "sites": [["Sm", "1a", 0, 0, 0], ["Co", "3g", 0.5, 0, 0.5], ["B", "2c", "1/3", "2/3", 0]], "relaxed_in": "r²SCAN", "starting_structure": "a measured one from the Crystallography Open Database"}, "ground_state": {"method": "r²SCAN", "program": "our DFT code", "energy_above_hull_meV_per_atom": 55, "magnetic_order_without_4f_moments": "antiferromagnetic"}, "notes_on_the_results": {"notes": ["In 10²¹ V/m², Vzz comes out as +40.0 (asymmetry 0.01) at Sm. That isn't given as a value, since the 4f electrons are frozen as a round shell, which leaves out their own gradient.", "By Löwdin's projections, B's p orbital along the axis of Vzz holds 0.92 electrons, and the two across it 0.92 each on average. These counts move charge from anions to cations, so they compare only between sites with like neighbours, and to about 0.03 electron. In our tests an imbalance of under 0.2 electron followed the gradient poorly.", "At Co, a coarser mesh of k-points may change the gradient by up to a quarter, or by 0.04 × 10²¹ V/m² where it is small.", "The gradients are those of the magnetic state, whose order, uneven filling of the orbitals or slight distortion can give a site a gradient or an asymmetry that the structure's symmetry forbids. Where it makes a site's atoms differ, the largest is given. Vzz runs from −3.32 to +3.09 at Co. An NQR line leaves out the hyperfine field of that order, which would split it.", "Where the asymmetry is near 1, Vzz's sign and axis say little."]}, "run_times": {"this_property": ["Our DFT code, r²SCAN single point with electric field gradients, 2 runs (12 atoms, spin-polarised): 48 s (672 k-points) and 66 s (1,350 k-points) on 16 vCPUs (AMD EPYC).", "Our DFT code, r²SCAN single point (12 atoms, 850 k-points, spin-polarised): 54 s on 16 vCPUs (AMD EPYC).", "Together these used 45 vCPU-minutes."]}}